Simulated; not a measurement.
{"material": "amorphous SiO₂/largely crystalline HfO₂ with an oxide layer of 50% Lu and 50% V", "family": "dipole layers between amorphous silica and largely crystalline hafnia", "design": {"dopant": "V", "codopant": "Lu", "share": 50}, "added_cations_1e14_per_cm2": {"Lu": 3.63, "V": 3.63}, "method": "Learned potentials made this structure. NEP89 quenched the two films, and PET-MAD relaxed them, and then, with every mass set to 25 u, melted the middle of the stack at 5000 K, held it at 3200 K for 4.5 ps, cooled it to 1400 K in 9 ps and then to 100 K, and relaxed it. r²SCAN at 500 eV (PAW, Γ point, dipole correction) then relaxed it for up to 12 steps, towards 0.12 eV/Å. Atoms tagged 0 stayed where the potentials put them, and those tagged 2 moved as one body. The undoped stacks' and crystalline oxides' values were calculated beforehand in the DFT code, with the same PAW files. A threshold shift is the vacuum step of a blank, which is the same stack with a layer of HfO₂, less this stack's.", "check_against_measurements": "This method missed its check: for six elements, differences between mean shifts were 0.32 V off, where 0.25 was allowed and predicting no change gives 0.44. That supports a large change's direction, and not its size. The other quantities are unchecked. No measured shift was compared for Lu. No measured shift was compared for V.", "limits": "There is no silicon channel, gate metal or fixed charge, and the layer was put at the interface by hand. The potentials have no explicit long-range electrostatics. PET-MAD's energies favour large dipoles more than r²SCAN's do, so it probably exaggerates differences between layers. The slab's free faces can set its gap. The melt's height is fixed by an assumed volume for each oxide, which the added thickness mostly repeats.", "note": "This is one small glass. Its step scatters from glass to glass by 0.6 to 1.2 V, depending on the layer, so only the mean of many is a prediction. A state's shares are as the DFT code divides it among the atoms, and another division would give other shares.", "zero_of_the_shifts": "The blank only adds HfO₂ to HfO₂, which should shift nothing, yet its vacuum step lies 0.26 ± 0.05 V from that of the stack with no layer, for an unknown cause. So the zero of these shifts is unsure by about that much, and those from the blank were mostly more negative than the measured ones. This layer's mean shift is negative from the blank and positive from the stack with no layer, so the calculation doesn't show which way it moves a threshold.", "threshold_shift_of_all_cells_V": {"mean": -0.132, "standard_error": 0.076, "cells": 128, "mean_from_the_stack_with_no_layer": 0.132}, "r2SCAN": {"vacuum_step_hafnia_less_silica_eV": -1.773, "slab_gap_eV": 2.036, "highest_filled_state_shares": {"O": 0.92, "Si": 0.03, "Hf": 0.0, "V": 0.0, "Lu": 0.05}, "lowest_empty_state_shares": {"O": 0.22, "Si": 0.0, "Hf": 0.03, "V": 0.75, "Lu": 0.0}, "threshold_shift_V": 0.602, "largest_force_left_eV_per_angstrom": 0.609, "dopants": {"Lu": {"effective_coordination_number": 4.62, "oxygen_bond_angstrom": 2.18, "share_of_its_oxygens_on_Si": 0.4, "share_of_its_oxygens_on_Hf": 0.45}, "V": {"effective_coordination_number": 4.01, "oxygen_bond_angstrom": 1.756, "share_of_its_oxygens_on_Si": 0.0, "share_of_its_oxygens_on_Hf": 0.74}}, "Si_O_Si_bridges": 43, "oxygens_on_one_Si": 10, "O_O_bonds": 0}, "structure_from_the_learned_potentials": {"cell_angstrom": [10.5, 10.5, 29.0], "elements": "O O O O O Si Si O O O O O O O Si O O Si O O O Si Si Si Si O O Si O O O Si O Si O O O O O O O Si O O O Si O Si O O Si Si O O Si O Si O O Si Si O O O Si O Si O O Si O Si Hf Hf Hf Hf Hf O O O O Hf O O Hf O Hf Hf Hf O O O O Hf O Hf O O O O O O O O O O O O O O O Hf Hf O Hf O Hf O O O Hf O Hf O O O O Hf O Hf O Hf Hf Hf O O O O O O O O O Hf V O V O O O Lu O O O O O Lu Lu O O O O V Lu V O O O", "tags": "111011110011111000011110100010110000011011011000010000010010110001100001212121212122212122111222111222212211211212212212111122111111212212212211111111111111111111111111", "positions_angstrom": [[2.017, 10.499, 13.886], [2.829, 7.713, 10.336], [2.042, 4.375, 9.737], [6.349, 4.383, 5.493], [6.998, 8.867, 9.122], [1.37, 10.291, 15.328], [1.988, 4.055, 11.33], [3.722, 7.648, 12.882], [3.03, 7.819, 5.845], [0.044, 4.913, 8.223], [9.987, 0.334, 9.705], [7.286, 4.669, 10.994], [8.206, 9.84, 11.32], [5.203, 6.36, 11.306], [10.133, 1.688, 16.77], [4.617, 9.996, 6.014], [5.6, 1.878, 5.499], [1.66, 4.864, 8.28], [2.139, 3.711, 7.247], [9.278, 3.594, 14.393], [7.624, 7.256, 11.119], [6.635, 6.09, 10.542], [2.526, 8.956, 9.241], [7.954, 4.515, 5.757], [3.571, 6.793, 11.518], [3.749, 8.804, 8.194], [10.024, 2.492, 7.179], [2.183, 3.877, 5.627], [6.337, 2.78, 9.697], [4.959, 3.397, 7.573], [10.251, 0.86, 12.283], [7.683, 3.174, 10.454], [3.728, 3.622, 5.197], [8.817, 10.15, 5.893], [9.662, 0.844, 5.162], [1.021, 2.878, 5.031], [1.15, 9.013, 8.192], [7.696, 5.206, 16.209], [6.443, 6.339, 8.951], [2.187, 6.271, 7.685], [0.671, 4.018, 12.214], [3.237, 1.176, 10.743], [5.723, 0.973, 7.972], [9.516, 8.334, 9.563], [2.444, 10.369, 10.06], [6.803, 7.678, 8.044], [1.872, 5.429, 5.218], [10.202, 9.527, 8.676], [5.679, 7.827, 6.875], [4.248, 0.53, 11.783], [5.149, 3.364, 5.945], [10.038, 2.383, 5.551], [9.385, 9.998, 7.395], [8.171, 4.303, 7.373], [5.798, 0.552, 6.39], [3.855, 1.968, 9.479], [9.48, 3.697, 8.121], [8.848, 3.365, 5.011], [8.125, 1.916, 11.354], [4.233, 8.568, 6.68], [8.096, 8.592, 10.331], [9.031, 3.283, 9.572], [7.244, 10.468, 6.01], [8.555, 5.945, 5.241], [9.135, 7.288, 5.96], [2.44, 2.43, 11.508], [5.204, 2.291, 8.709], [8.223, 7.359, 7.319], [0.26, 7.228, 6.138], [1.817, 6.752, 6.173], [8.934, 8.699, 5.159], [9.188, 0.644, 11.137], [1.075, 1.36, 23.553], [10.153, 4.661, 19.751], [3.669, 3.111, 22.468], [7.124, 7.205, 17.25], [8.917, 6.611, 22.445], [3.958, 3.076, 20.45], [2.553, 4.859, 22.172], [8.762, 4.535, 18.442], [7.798, 4.862, 22.16], [4.314, 1.47, 16.502], [5.04, 3.115, 23.941], [7.482, 10.105, 23.978], [6.334, 1.359, 23.564], [3.087, 3.047, 15.964], [3.67, 6.612, 22.465], [7.616, 0.134, 18.332], [8.915, 10.11, 22.444], [2.226, 3.108, 23.989], [6.439, 10.465, 19.963], [2.464, 7.868, 17.652], [10.174, 6.135, 15.381], [6.334, 4.86, 23.561], [10.284, 3.11, 23.92], [1.079, 4.858, 23.555], [9.123, 10.12, 19.902], [2.66, 5.483, 16.301], [7.814, 5.772, 13.609], [5.079, 1.367, 21.982], [5.08, 8.361, 21.981], [7.483, 6.611, 23.976], [2.225, 6.611, 23.981], [0.423, 8.458, 18.884], [7.799, 8.36, 22.157], [10.326, 1.364, 21.963], [6.301, 3.131, 19.396], [9.222, 2.967, 20.416], [10.327, 8.364, 21.965], [7.469, 8.276, 19.166], [7.344, 9.455, 16.852], [6.336, 8.358, 23.56], [7.22, 3.721, 17.635], [7.482, 3.112, 23.978], [1.078, 8.362, 23.552], [4.371, 6.721, 20.078], [3.668, 10.114, 22.464], [5.038, 10.114, 23.936], [5.261, 8.093, 17.946], [2.224, 10.111, 23.985], [0.57, 7.178, 16.88], [0.849, 5.552, 18.242], [0.106, 1.377, 19.898], [4.007, 9.936, 20.076], [10.285, 6.612, 23.919], [5.039, 6.612, 23.941], [5.943, 1.19, 17.791], [5.511, 8.573, 19.921], [1.466, 0.137, 20.246], [5.068, 4.69, 19.89], [3.473, 1.44, 18.34], [1.905, 3.925, 17.562], [8.916, 3.111, 22.445], [4.953, 1.425, 19.73], [2.551, 1.363, 22.17], [10.327, 4.859, 21.967], [5.133, 0.122, 15.187], [2.554, 8.364, 22.171], [5.077, 4.865, 21.982], [0.106, 0.939, 15.373], [10.283, 10.116, 23.918], [7.798, 1.36, 22.166], [3.649, 4.676, 18.48], [3.896, 6.579, 17.729], [4.259, 4.531, 15.574], [7.008, 7.698, 15.335], [8.812, 5.158, 14.813], [7.87, 10.469, 14.427], [2.584, 0.192, 16.375], [9.162, 7.444, 17.682], [0.354, 2.354, 13.447], [2.897, 5.347, 11.805], [0.258, 0.734, 17.933], [8.542, 1.823, 17.286], [5.506, 3.387, 16.284], [4.563, 4.66, 13.992], [2.258, 9.952, 18.484], [3.965, 9.776, 13.338], [5.967, 8.853, 13.511], [6.224, 5.542, 18.339], [5.02, 6.137, 16.004], [9.334, 6.65, 20.289], [9.382, 8.187, 19.441], [5.845, 6.71, 13.804], [6.69, 9.58, 14.963], [0.762, 8.88, 15.824], [1.064, 3.175, 19.341], [0.322, 3.122, 16.652]]}, "structure_after_r2SCAN": {"cell_angstrom": [10.5, 10.5, 29.0], "elements": "O O O O O Si Si O O O O O O O Si O O Si O O O Si Si Si Si O O Si O O O Si O Si O O O O O O O Si O O O Si O Si O O Si Si O O Si O Si O O Si Si O O O Si O Si O O Si O Si Hf Hf Hf Hf Hf O O O O Hf O O Hf O Hf Hf Hf O O O O Hf O Hf O O O O O O O O O O O O O O O Hf Hf O Hf O Hf O O O Hf O Hf O O O O Hf O Hf O Hf Hf Hf O O O O O O O O O Hf V O V O O O Lu O O O O O Lu Lu O O O O V Lu V O O O", "tags": "111011110011111000011110100010110000011011011000010000010010110001100001212121212122212122111222111222212211211212212212111122111111212212212211111111111111111111111111", "positions_angstrom": [[2.349, 10.74, 13.878], [2.778, 7.658, 10.272], [2.093, 4.378, 9.725], [6.349, 4.383, 5.493], [6.983, 8.845, 9.152], [1.73, 10.431, 15.326], [2.051, 4.082, 11.31], [3.656, 7.804, 12.768], [3.03, 7.819, 5.845], [0.044, 4.913, 8.223], [9.986, 0.326, 9.71], [7.244, 4.67, 11.017], [8.219, 9.826, 11.333], [5.175, 6.412, 11.224], [10.347, 1.918, 16.568], [4.617, 9.996, 6.014], [5.6, 1.878, 5.499], [1.66, 4.864, 8.28], [2.139, 3.711, 7.247], [9.807, 3.573, 14.453], [7.591, 7.245, 11.16], [6.601, 6.083, 10.512], [2.521, 8.935, 9.235], [7.954, 4.515, 5.757], [3.564, 6.836, 11.498], [3.749, 8.804, 8.194], [10.024, 2.492, 7.179], [2.183, 3.877, 5.627], [6.332, 2.771, 9.718], [4.959, 3.397, 7.573], [10.292, 0.808, 12.279], [7.682, 3.173, 10.465], [3.728, 3.622, 5.197], [8.817, 10.15, 5.893], [9.662, 0.844, 5.162], [1.021, 2.878, 5.031], [1.15, 9.013, 8.192], [8.239, 5.322, 16.061], [6.474, 6.317, 8.925], [2.187, 6.271, 7.685], [0.735, 3.984, 12.176], [3.305, 1.149, 10.72], [5.723, 0.973, 7.972], [9.508, 8.325, 9.564], [2.489, 10.34, 10.089], [6.803, 7.678, 8.044], [1.872, 5.429, 5.218], [10.202, 9.527, 8.676], [5.679, 7.827, 6.875], [4.39, 0.559, 11.722], [5.149, 3.364, 5.945], [10.038, 2.383, 5.551], [9.385, 9.998, 7.395], [8.171, 4.303, 7.373], [5.798, 0.552, 6.39], [3.844, 1.973, 9.449], [9.48, 3.697, 8.121], [8.848, 3.365, 5.011], [8.147, 1.909, 11.358], [4.233, 8.568, 6.68], [8.098, 8.578, 10.344], [9.023, 3.302, 9.579], [7.244, 10.468, 6.01], [8.555, 5.945, 5.241], [9.135, 7.288, 5.96], [2.502, 2.408, 11.517], [5.211, 2.294, 8.704], [8.223, 7.359, 7.319], [0.26, 7.228, 6.138], [1.817, 6.752, 6.173], [8.934, 8.699, 5.159], [9.201, 0.635, 11.145], [1.738, 1.372, 23.412], [10.649, 4.749, 19.566], [4.332, 3.123, 22.327], [7.709, 7.251, 17.166], [9.581, 6.622, 22.304], [4.556, 3.091, 20.307], [3.216, 4.871, 22.031], [9.187, 4.644, 18.341], [8.461, 4.873, 22.019], [4.805, 1.568, 16.388], [5.703, 3.127, 23.8], [8.145, 10.117, 23.837], [6.997, 1.371, 23.423], [3.55, 3.099, 15.781], [4.333, 6.624, 22.324], [8.242, 0.412, 18.043], [9.579, 10.122, 22.303], [2.89, 3.12, 23.848], [7.112, 10.487, 19.674], [3.057, 7.868, 17.437], [10.791, 6.132, 15.29], [6.998, 4.872, 23.42], [10.948, 3.122, 23.779], [1.742, 4.87, 23.414], [9.658, 9.904, 19.885], [3.215, 5.518, 16.117], [8.508, 5.814, 13.472], [5.743, 1.379, 21.842], [5.743, 8.373, 21.84], [8.146, 6.623, 23.835], [2.888, 6.623, 23.841], [1.024, 8.466, 18.706], [8.462, 8.372, 22.016], [10.99, 1.376, 21.822], [6.862, 3.227, 19.245], [9.792, 3.002, 20.258], [10.99, 8.376, 21.824], [8.003, 7.989, 19.153], [7.827, 9.551, 16.796], [6.999, 8.37, 23.419], [7.667, 3.825, 17.427], [8.146, 3.124, 23.837], [1.742, 8.374, 23.411], [4.982, 6.757, 19.995], [4.331, 10.126, 22.323], [5.702, 10.126, 23.795], [5.791, 8.157, 17.811], [2.887, 10.123, 23.844], [1.126, 7.285, 16.753], [1.346, 5.604, 18.074], [0.716, 1.538, 19.744], [4.659, 9.99, 20.006], [10.949, 6.624, 23.778], [5.702, 6.624, 23.8], [6.486, 1.352, 17.616], [6.178, 8.57, 19.781], [2.008, 0.19, 19.904], [5.594, 4.74, 19.753], [4.076, 1.43, 18.245], [2.431, 4.018, 17.406], [9.579, 3.123, 22.304], [5.592, 1.465, 19.591], [3.214, 1.375, 22.029], [10.99, 4.871, 21.826], [5.457, 0.091, 15.187], [3.217, 8.376, 22.03], [5.74, 4.877, 21.841], [0.423, 1.0, 15.34], [10.946, 10.128, 23.777], [8.461, 1.372, 22.026], [4.12, 4.758, 18.381], [4.508, 6.575, 17.507], [4.723, 4.562, 15.324], [7.556, 7.779, 15.226], [9.439, 5.181, 14.726], [8.111, 10.48, 14.262], [2.87, 0.332, 16.427], [9.71, 7.579, 17.511], [0.796, 2.19, 13.285], [2.941, 5.362, 11.824], [-0.084, 0.944, 17.921], [8.734, 2.184, 16.724], [5.949, 3.458, 16.098], [5.058, 4.676, 13.744], [3.047, 9.852, 18.424], [4.223, 9.761, 13.274], [6.18, 8.776, 13.516], [6.615, 5.618, 18.099], [5.539, 6.15, 15.734], [10.002, 6.674, 20.178], [9.969, 8.235, 19.315], [6.549, 6.664, 13.683], [7.015, 9.563, 14.904], [1.198, 8.958, 15.672], [1.656, 3.246, 19.208], [0.814, 3.164, 16.655]]}, "run_times": ["melt and quench of 2 cells with the learned potential PET-MAD, 64 runs (168 atoms): 2,407 to 5,410 s each on 4 vCPUs (AMD EPYC, Intel Xeon).", "r²SCAN relaxation, 128 runs (168 atoms): 108 to 1,601 s each on 16 vCPUs (AMD EPYC, Intel Xeon).", "HSE06 single point, 4 runs (168 atoms): 664 to 1,218 s each on 16 vCPUs (AMD EPYC, Intel Xeon)."]}